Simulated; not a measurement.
{"formula": "TiZrInN", "space_group": "P6_3/mmc", "property": "random alloy", "of": {"alloy": "(Ti1-xZrx)2InN", "x": 0.5}, "method": {"name": "r²SCAN on a special quasirandom cell of 64 atoms, at 0 K and without the entropy of mixing", "program": "The DFT code, and icet 4.0 for the arrangement", "known_error": "We have no test on such alloys, and in our tests on eight alloys of two metals, the mixing energy missed the measured or fitted one by 17 meV per atom on average, and by 48 in Cu–Au."}, "notes": ["Neither end member was found to have moments, and the cell was calculated without spin.", "The distances are means over each shared site's 3 nearest atoms."], "values": {"mixing_energy_meV_per_atom": 33.7, "interaction_parameter_eV_per_shared_site": 0.269, "formation_energy_eV_per_atom": -1.183, "density_g_per_cm3": 6.97, "volume_Å3_per_atom": 15.95, "volume_above_vegards_law_percent": 0.8, "mean_nearest_neighbour_distances_Å": {"Ti–N": 2.12, "Zr–N": 2.25}}, "structure": {"cell": {"a": 3.187, "c": 14.513}, "sites": [[{"Ti": 0.5, "Zr": 0.5}, "4f", "1/3", "2/3", 0.5813], ["In", "2c", "1/3", "2/3", 0.25], ["N", "2a", 0, 0, 0]], "relaxed_in": "r²SCAN", "starting_structure": "one between the relaxed Ti2InN and Zr2InN, both begun in the structure of Ti2InN, which is a calculated one from the Materials Project"}, "ground_state": {"method": "r²SCAN", "program": "dft", "energy_above_hull_meV_per_atom": 34}, "notes_on_the_results": {"notes": ["The mixing energy takes the end members on the cell's own k-points, and would be 33.7 meV per atom with them on their usual meshes. In our tests on small cells of metals, the k-points left errors of up to 4 meV per atom in the mixing energy.", "The structure is the supercell's average, in Ti2InN's symmetry, and the atoms lie up to 0.16 Å from its sites. A learned potential took the relaxation's first steps, and DFT finished it.", "The formation energy is relative to ω-Ti (lower in r²SCAN than its usual form), ω-Zr (lower in r²SCAN than its usual form), tetragonal In and N₂ molecules."]}, "run_times": {"this_property": ["r²SCAN single point, 11 runs: from 5 s (8 atoms, 432 k-points, light settings) to 16 s (16 atoms, 216 k-points, spin-polarised, light settings) on 4 vCPUs, summing to 1.9 min.", "r²SCAN relaxation, 2 runs (8 atoms): 26 s (432 k-points, 7 steps) and 53 s (1,024 k-points, 5 steps) on 4 vCPUs (Intel Xeon Platinum 8259CL).", "r²SCAN single point with band energies (8 atoms, 507 k-points, bands at 164 k-points): 13 s on 4 vCPUs (Intel Xeon 6975P-C).", "The learned potential PET-MAD, first guess at the structure, which DFT may not use (8 atoms): 10 s on 4 vCPUs (AMD EPYC).", "r²SCAN single point, 7 runs (8 atoms): from 8 s (363 k-points, light settings) to 63 s (768 k-points) on 4 vCPUs (Intel Xeon), summing to 2.9 min.", "r²SCAN single point (64 atoms, 96 k-points): 6.2 min on 16 vCPUs (Intel Xeon).", "r²SCAN relaxation (8 atoms, 363 k-points, 6 steps): 21 s on 4 vCPUs (Intel Xeon).", "r²SCAN relaxation, 2 runs (4 steps): 8 s (8 atoms, 900 k-points) and 4.5 min (64 atoms, 50 k-points) on 16 vCPUs (Intel Xeon).", "r²SCAN single point with band energies (8 atoms, 432 k-points, bands at 150 k-points): 19 s on 4 vCPUs (Intel Xeon).", "The learned potential PET-MAD, relaxations of the shaken end members, with the choice of their supercell, 2 runs: 32 s (64 atoms) and 50 s (120 atoms) on 4 vCPUs (AMD EPYC).", "HSE06 single point with band energies, 2 runs (8 atoms, bands at 7 k-points): 28 s (162 k-points) and 31 s (128 k-points) on 16 vCPUs (Intel Xeon).", "icet and the learned potential PET-MAD, search for a special quasirandom structure, and its relaxation to start DFT from (64 atoms): 33 s on 4 vCPUs (AMD EPYC).", "Together these used 3.8 vCPU-hours.", "Its runs, timed or not, include those on its pure end members."]}}